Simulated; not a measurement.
{"formula": "LiNiInF6", "space_group": "P4_2nm", "property": "refractive index and optical absorption", "method": {"name": "r²SCAN+U by independent particles, moved to HSE06's gap, without excitons, local fields, phonons or spin–orbit coupling", "program": "dft", "known_error": "We have no test on magnets, and in our tests on 54 other crystals with direct gaps over 1.2 eV, it missed the refractive index measured below the gap by 3% on average."}, "notes": ["In a magnet one shift for all transitions is crude, and those within an ion's own shell, which colour many such crystals, are missing.", "Spin–orbit coupling, which is left out, may change the gap and this spectrum.", "The onsets share the error of HSE06's gap. In our tests on 44 magnetic insulators of 3d metals, HSE06 missed the measured gap, mostly an edge of absorption, by 0.7 eV on average, and was usually too wide.", "The remaining notes are on the crystal's structure and ground state.", "In our tests on five chlorides and bromides, the gap in r²SCAN with a U was up to 1.5 eV too narrow. We have tested no fluoride, whose gap may be several eV too narrow.", "r²SCAN+U can choose the wrong magnetic order, or give one to a crystal that really has none."], "values": {"refractive_index_at_long_wavelengths": 1.5, "electronic_permittivity": 2.26, "refractive_index_at_589_nm": 1.51, "refractive_index_at_589_nm_by_polarisation": {"across c": 1.5, "along c": 1.53}, "birefringence_at_long_wavelengths": 0.029, "birefringence_at_589_nm": 0.03, "abbe_number": 70, "onset_of_direct_absorption_at_1_per_μm_eV": 6.37, "onset_above_band_gap_eV": 0.74, "onset_of_direct_absorption_at_10_per_μm_eV": 7.43, "direct_absorption_at_589_nm_per_μm": 0, "efficiency_of_an_ideal_solar_cell_0.5_μm_thick_by_direct_absorption_percent": 0.0}, "structure": {"cell": {"a": 4.749, "c": 9.387}, "sites": [["Li", "2a", 0, 0, 0], ["Ni", "2a", 0, 0, 0.3312], ["In", "2a", 0, 0, 0.6658], ["F", "4c", 0.1908, 0.1908, 0.1667], ["F", "4c", 0.1976, 0.1976, 0.4938], ["F", "4c", 0.2018, 0.2018, 0.8339]], "relaxed_in": "r²SCAN+U (U = 2.4 eV on Ni)", "starting_structure": "a calculated one from the Alexandria database"}, "ground_state": {"method": "r²SCAN+U", "program": "dft", "energy_above_hull_meV_per_atom": 8, "magnetic_order": "antiferromagnetic"}, "notes_on_the_results": {"notes": ["Every transition is moved up by 0.92 eV, which makes the least direct gap 5.65 eV, as in HSE06. That is also its band gap, to within 0.02 eV.", "The transition across r²SCAN+U's least direct gap is forbidden or nearly so: its Kane energy 2|p|²/m is under 0.01 eV. The first transition at that point whose mean Kane energy is 1 eV or more lies 1.56 eV higher.", "Direct absorption that is under 1 per μm, but can still matter in a thick piece, begins at the least direct gap of 5.65 eV.", "The polarisations' onsets lie close together: their spread, from where one reaches 1 per μm to where all do, is 0.03 eV.", "Up to 13 eV, the mean ε₂, smoothed by 0.1 eV, has peaks of 0.26 at 6.8 eV, 1.6 at 9.3 eV and 1.4 at 11.9 eV."]}, "run_times": {"this_property": ["HSE06 single point with band energies (36 atoms, 12 k-points, bands at 5 k-points, spin-polarised): 76 s on 16 vCPUs (AMD EPYC).", "r²SCAN+U single point with independent-particle optics (36 atoms, 96 k-points, 269 bands, k·p interpolation between the k-points, spin-polarised): 3.3 min on 16 vCPUs (AMD EPYC).", "r²SCAN+U single point with independent-particle optics (36 atoms, 96 k-points, 1 k-point for the optics, 83 empty bands, spin-polarised): 1.7 min on 16 vCPUs (AMD EPYC).", "Together these used 1.7 vCPU-hours."]}}